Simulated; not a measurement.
{"formula": "LiLa4AuO8", "space_group": "Cmmm", "property": "Seebeck coefficient against doping and temperature", "of": {"carriers": "electrons"}, "method": {"name": "Boltzmann equation at a constant relaxation time, on r²SCAN's bands with spin–orbit coupling", "program": "The DFT code and BoltzTraP2 26.3.1", "known_error": "In our only tests with gaps over 1 eV in r²SCAN, on three oxides and TiCoSb, whose gaps reach 2.2 eV, it fell short of all 14 measured coefficients, typically by a third."}, "notes": ["BoltzTraP2 interpolated the bands from 96 k-points that symmetry leaves distinct, and misses further points near the edges by about 1 meV.", "Each mass is that of one parabolic band with as many electrons and the same conductivity or Seebeck coefficient.", "While one sign of carrier conducts, the coefficient depends on how the relaxation time changes with energy, and not on its length. The second set of values has scattering in proportion to the density of states, which in doped crystals missed measurements by more, nearly always falling short, and sometimes had the wrong sign.", "The highest power factor is sought among the dopings of 10¹⁷ to 10²¹ per cm³ that give the coefficient the carriers' own sign, and leave the Fermi level within 0.5 eV of the gap.", "Doping only moves the Fermi level in the static crystal's bands, which is crude at 10²¹ per cm³. Phonon drag and polarons are left out, and whether the crystal can be so doped or so heated isn't calculated.", "The remaining notes are on the crystal's structure and ground state.", "In our tests on compounds of Rh, Ir, Pd, Pt or Au with oxygen or a halogen, the gap in r²SCAN was typically 30 to 50% narrower than HSE06's, which may itself be too wide."], "caution": "Some of these results are doubtful; see the notes after them.", "structure": {"cell": {"a": 5.753, "b": 12.485, "c": 5.753}, "sites": [["Li", "2a", 0, 0, 0], ["La", "4i", 0, 0.351, 0], ["La", "4j", 0, 0.1496, 0.5], ["Au", "2c", 0.5, 0, 0.5], ["O", "8m", 0.25, 0.25, 0.2493], ["O", "8o", 0.2525, 0, 0.2526]], "relaxed_in": "r²SCAN", "starting_structure": "a measured one from the Crystallography Open Database"}, "values": {"net_doping_per_cm3": [1e+18, 1e+19, 1e+20, 1e+21], "seebeck_coefficient_microvolt_per_K": {"300 K": [-602, -403, -206, -41], "600 K": [-661, -463, -265, -78], "900 K": [-696, -497, -299, -106]}, "seebeck_coefficient_with_scattering_by_density_of_states_microvolt_per_K": {"300 K": [-595, -397, -200, -34], "600 K": [-652, -454, -256, -65], "900 K": [-683, -484, -286, -88]}, "seebeck_coefficient_by_axis_microvolt_per_K": {"a": {"300 K": [-602, -403, -206, -41], "600 K": [-661, -463, -265, -79], "900 K": [-696, -497, -299, -106]}, "b": {"300 K": [-589, -391, -193, -22], "600 K": [-640, -442, -243, -47], "900 K": [-666, -468, -269, -66]}, "c": {"300 K": [-602, -403, -206, -41], "600 K": [-661, -463, -265, -78], "900 K": [-696, -497, -299, -106]}}, "conductivity_over_relaxation_time_1e18_per_ohm_m_s": {"300 K": [0.021, 0.21, 2.1, 19], "600 K": [0.02, 0.2, 2.0, 18], "900 K": [0.019, 0.19, 1.9, 17]}, "conductivity_over_relaxation_time_by_axis_1e18_per_ohm_m_s": {"a": {"300 K": [0.032, 0.32, 3.2, 28], "600 K": [0.03, 0.3, 3.0, 27], "900 K": [0.029, 0.29, 2.9, 26]}, "b": {"300 K": [5.2e-05, 0.00052, 0.005, 0.032], "600 K": [4.3e-05, 0.00043, 0.0042, 0.029], "900 K": [3.6e-05, 0.00036, 0.0035, 0.025]}, "c": {"300 K": [0.032, 0.32, 3.2, 28], "600 K": [0.03, 0.3, 3.0, 27], "900 K": [0.029, 0.29, 2.8, 26]}}, "fermi_level_above_the_conduction_band_bottom_eV": {"300 K": [-0.13, -0.07, 0.0, 0.16], "600 K": [-0.3, -0.18, -0.05, 0.16], "900 K": [-0.48, -0.3, -0.11, 0.14]}, "conductivity_mass_in_electron_masses": {"300 K": [1.3, 1.3, 1.3, 1.5], "600 K": [1.4, 1.4, 1.4, 1.5], "900 K": [1.5, 1.5, 1.5, 1.6]}, "seebeck_mass_in_electron_masses": {"300 K": [2.3, 2.3, 2.2, 1.4], "600 K": [1.8, 1.8, 1.8, 1.4], "900 K": [1.6, 1.6, 1.6, 1.3]}, "highest_power_factor_over_relaxation_time_1e10_W_per_m_K2_s": {"300 K": 9.3, "600 K": 17, "900 K": 24}, "doping_at_that_power_factor_per_cm3": {"300 K": 2e+20, "600 K": 3e+20, "900 K": 4e+20}, "seebeck_coefficient_at_that_power_factor_microvolt_per_K": {"300 K": -170, "600 K": -173, "900 K": -175}, "gap_of_these_bands_eV": 2.13}, "ground_state": {"method": "r²SCAN", "program": "dft", "energy_above_hull_meV_per_atom": 0, "magnetic_order": "none"}, "notes_on_the_results": {"notes": ["The bands have a gap of 2.13 eV, against a gap of 2.11 eV without spin–orbit coupling. r²SCAN puts empty f bands too low and filled ones too high, so these results would be unreliable if the narrow f bands of La lay near a band edge, which this calculation doesn't tell.", "Within 0.3 eV of their bottom, the conduction bands have minima at the zone-boundary point k = (0.5, 0.5, 0.5) (one valley). Here k is in the reciprocal axes of the conventional cell. Valleys with a barrier of under 15 meV between them count as one.", "The values without an axis are for grains of all orientations side by side. It can conduct under 5% as well along b as it does at best, so the coefficient there is of little use."]}, "run_times": {"this_property": ["r²SCAN+SOC single point with band energies, 2 runs (14 atoms, 48 k-points): 18 s (bands at 42 k-points) and 32 s (bands at 74 k-points) on 16 vCPUs (AMD EPYC).", "BoltzTraP2, band interpolation and Boltzmann transport (14 atoms, 14 bands, 96 irreducible k-points): 5 s on 4 vCPUs (AMD EPYC).", "BoltzTraP2, band interpolation and search for valleys (14 atoms, 14 bands, 96 irreducible k-points): 2 s on 4 vCPUs (AMD EPYC).", "Together these used 14 vCPU-minutes."]}}